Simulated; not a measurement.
{"formula": "AuIn2", "space_group": "Fm-3m", "property": "relaxed structure and ground state", "method": {"name": "HSEsol", "program": "dft", "in_general": "The crystal is relaxed with density functional theory in a plane-wave PAW code, using HSEsol, a hybrid of PBEsol with a quarter of exact exchange at short range, with spin. DFT starts from a learned potential's guess (PET-MAD or PET-OMat) where that lies near the starting structure, and from the starting structure too where the guess goes far. A few collinear magnetic orders are tried wherever a moment survives, and the relaxation keeps the starting symmetry unless such an order lowers it. All this is at 0 K, for perfectly ordered crystals, without zero-point energy, spin–orbit coupling, a Hubbard U or long-range dispersion forces. Here r²SCAN relaxes each crystal first and searches its magnetic orders. HSEsol then relaxes it again on a coarser k-mesh, and its energy is corrected to the usual mesh by the change that r²SCAN shows between the two. In HSE06, where we tested it, that leaves an error of about 2 meV per atom in an insulator, and up to 20 in a metal. Where both functionals give a crystal no moments and a gap of over 0.15 eV, and r²SCAN shows that the coarser mesh displaces its structure, that is corrected in the same way.", "caveats": ["HSEsol keeps HSE06's screening length, which HSE06's authors chose partly by its agreement with 13 solids' measured band gaps."]}, "notes": ["HSEsol began from r²SCAN's result, and ran on a coarser k-mesh. Its energy is corrected to the usual mesh by the change that r²SCAN shows between the two, which in a metal leaves it uncertain by 5 to 20 meV per atom."], "values": {"volume_Å3_per_atom": 22.87, "density_g_per_cm3": 10.32, "formation_energy_eV_per_atom": -0.287, "band_gap_eV": 0.0, "magnetic_order": "none"}, "structure": {"cell": {"a": 6.499}, "sites": [["Au", "4a", 0, 0, 0], ["In", "8c", 0.25, 0.25, 0.25]], "relaxed_in": "HSEsol", "starting_structure": "a measured one from the Crystallography Open Database", "before_relaxation": {"space_group": "Fm-3m", "cell": {"a": 6.502}, "sites": [["Au", "4a", 0, 0, 0], ["In", "8c", 0.25, 0.25, 0.25]]}}, "measured": ["Measured at an unlisted temperature: a = 6.502 Å (Wyckoff, Crystal Structures, volume 1, 1963; COD 9009001). The relaxed volume is 0.1% smaller."], "notes_on_the_results": {"notes": ["Relaxed AuIn₂: space group Fm-3m, 3 atoms in the primitive cell, 22.87 Å³ per atom, 10.32 g/cm³", "Neighbours: Au has 8 In at 2.81 Å [cube]. In has 4 Au at 2.81 Å and 6 In at 3.25 Å.", "Formation energy: −0.287 eV per atom, from fcc Au (space group Fm-3m) and tetragonal In (space group I4/mmm).", "Magnetism: no moments. No lower state with moments came from a search in r²SCAN.", "r²SCAN had relaxed the crystal to 23.65 Å³ per atom.", "Band gap (HSEsol): none, so it is a metal."]}, "run_times": {"this_calculation": ["r²SCAN single point, 6 runs (3 atoms): from 2 s (432 k-points, light settings) to 6 s (15×15×15 k-mesh) on 4 vCPUs, summing to 21 s.", "r²SCAN relaxation, 2 runs (3 atoms): 8 s (8×8×8 k-mesh, 2 steps) and 11 s (14×14×14 k-mesh, 4 steps) on 4 vCPUs (AMD EPYC).", "HSEsol relaxation (3 atoms, 7×7×7 k-mesh, 4 steps): 41 s on 16 vCPUs (AMD EPYC).", "Together these used 14 vCPU-minutes."]}}